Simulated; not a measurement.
{"formula": "Mg6In12Ga", "space_group": "R-3", "property": "electric field gradients and quadrupole couplings", "method": {"name": "r²SCAN", "program": "dft", "known_error": "In our tests on 74 crystals, 83 quadrupole couplings of various elements lay typically 10% from the measured ones, and within 25% four times in five, though small ones can be far off."}, "notes": ["The gradients are for atoms at rest. Vzz is the tensor's principal value of largest size. A coupling is the size of eQVzz/h, for the isotope's tabulated quadrupole moment Q (Stone, IAEA, INDC(NDS)-0833, 2021). A site's number counts its element's sites in the structure's order.", "Spin–orbit coupling is left out, which can move the gradients at and beside In. In our tests it moved some heavy elements' by next to nothing, and Bi's in Bi₂Se₃ by over half.", "At Mg, In1 and In2, a coarser mesh of k-points may change the gradient by up to a quarter, or by 0.04 × 10²¹ V/m² where it is small."], "caution": "Some of these results are doubtful; see the notes after them.", "values": {"sites": {"Mg": {"Vzz_1e21_V_per_m2": 0.71, "asymmetry": 0.08, "isotope": "25Mg", "quadrupole_coupling_size_MHz": 3.44, "highest_NQR_line_MHz": 1.03}, "In1": {"Vzz_1e21_V_per_m2": -4.87, "asymmetry": 0.92, "isotope": "115In", "quadrupole_coupling_size_MHz": 90.9, "highest_NQR_line_MHz": 14.1}, "In2": {"Vzz_1e21_V_per_m2": -8.19, "asymmetry": 0.51, "isotope": "115In", "quadrupole_coupling_size_MHz": 153, "highest_NQR_line_MHz": 24.9}, "Ga": {"Vzz_1e21_V_per_m2": 5.99, "asymmetry": 0.0, "Vzz_axis": "along c", "isotope": "69Ga", "quadrupole_coupling_size_MHz": 24.8, "highest_NQR_line_MHz": 12.4}}}, "structure": {"cell": {"a": 10.652, "c": 14.03}, "sites": [["Mg", "18f", 0.0307, 0.4344, 0.7061], ["In", "18f", 0.0307, 0.1857, 0.8202], ["In", "18f", 0.0539, 0.8528, 0.4057], ["Ga", "3a", 0, 0, 0]], "relaxed_in": "r²SCAN", "starting_structure": "a calculated one from the Alexandria database"}, "ground_state": {"method": "r²SCAN", "program": "dft", "energy_above_hull_meV_per_atom": 70, "magnetic_order": "none"}, "notes_on_the_results": {"notes": ["By Löwdin's projections, Ga's p orbital along the axis of Vzz holds 0.62 electrons, and the two across it 0.98 each on average. These counts move charge from anions to cations, so they compare only between sites with like neighbours, and to about 0.03 electron. In our tests such counts followed large changes of a gradient, but not always those of about 10%.", "Where the asymmetry is near 1, Vzz's sign and axis say little."]}, "run_times": {"this_property": ["r²SCAN single point with electric field gradients, 2 runs (19 atoms): 11 s (200 k-points) and 21 s (432 k-points) on 16 vCPUs (AMD EPYC).", "r²SCAN single point (19 atoms, 200 k-points): 15 s on 16 vCPUs (AMD EPYC).", "Together these used 13 vCPU-minutes."]}}